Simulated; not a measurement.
{"material": "amorphous La₅₆Nb₄₄ oxide", "family": "optical oxide films and glasses", "design": {"base": "Nb", "second": "La", "second_percent": 56, "third": null, "third_percent": 0, "fourth": null, "fourth_percent": 0}, "nominal_atomic_percent": {"La": 19.05, "Nb": 14.97, "O": 65.99}, "method": "One cell of this glass, which learned potentials quenched from the melt and DFT then relaxed. One cell's values scatter about the glass's. Springs kept the hot anions from pairing. So fast a quench leaves more disorder than a real glass has, and the composition may really crystallise or unmix. VASP then calculated the cells in r²SCAN+rVV10 at one k-point, without spin. A cell counts as relaxed if no force is over 0.15 eV/Å. A learned potential proposes how the ions follow a strain or a field, and directions in which it slides are pinned. That can leave one cell's modulus a fifth too high. The moduli are Voigt's averages, an upper bound. Neighbours are counted within 1.32 times the cation's usual distance to its three nearest anions, and their means are over the cations. The mean bond length averages each kind of bond's median. The formation energy is from the elements' crystals and molecules, whose runs had their own cutoff and k-meshes, with no correction. The electrons' responses are plain r²SCAN's. The spectrum is of independent electrons on a finer mesh, with the empty bands raised by HSE06's shift. Tauc's line is fitted where α is 30,000 to 200,000 per cm, and no gap is given where it ends well below the cells' lowest transitions. The index is at 633 nm, from ε∞ in a finite field, with that spectrum's dispersion.", "check_against_measurements": {"summary": "Against measurements on dense films and bulk glasses of oxides and oxynitrides, this method's mean error, and its root-mean-square error in a change, were: density 1% low and 5% (45 cases); Young's modulus 18% low and 21% (29 cases); index 1% high and 3% (34 cases); dielectric constant κ 3% low and 37% (76 cases); Tauc gap 13% low and 23% (31 cases, and 1 with no value). Over amorphous materials of all sorts, they were 1% high and 2% for 50 bond lengths, and 1% high and 13% for 53 coordination numbers. No formation energy or thermal conductivity was compared.", "properties": {"density": {"bar": "met", "least_change_taken_as_resolved": "12%"}, "Young's modulus": {"bar": "missed, with an error in a change of 21% (23% among films), against a bar of 11% and 64% for predicting no change", "least_change_taken_as_resolved": "26%"}, "refractive index": {"bar": "missed, with an error in a change of 4.1% among films, against a bar of 3.5% and 19% for predicting no change", "least_change_taken_as_resolved": "7%"}, "dielectric constant κ": {"bar": "missed, with an error in a change of 37% (45% among films), against a bar of 15% and 90% for predicting no change", "least_change_taken_as_resolved": "57%"}, "Tauc gap": {"bar": "missed, with an error in a change of 23%, against a bar of 9% and 39% for predicting no change", "least_change_taken_as_resolved": "26%"}, "mean bond length": {"bar": "missed, with an error in a change of 2.7% among films, against a bar of 2% and 22% for predicting no change", "least_change_taken_as_resolved": "4%"}, "mean coordination number": {"bar": "missed, with an error in a change of 13% (15% among films), against a bar of 10% and 69% for predicting no change", "least_change_taken_as_resolved": "17%"}}}, "known_limit": "In the comparison with measurements, five of nine films with much La or Zr had a calculated κ of 1.6 to 1.8 times the measured one, though two of LaLuO₃ had a third too little. So a rise in κ that comes from adding either may not be real.", "atoms_in_the_cell": {"La": 19, "Nb": 15, "O": 66}, "density_g_per_cm3": 5.635, "youngs_modulus_gpa": 77.156, "mean_coordination": 6.588, "mean_bond_length_angstrom": 2.311, "formation_energy_ev_per_atom": -3.41, "static_dielectric_constant": 21.114, "refractive_index": 2.099, "tauc_gap_ev": 4.547, "bulk_modulus_gpa": 89.478, "shear_modulus_gpa": 28.444, "electronic_dielectric_constant": 4.239, "hse06_gap_between_levels_at_gamma_ev": 4.148, "failures": [], "structure_from_the_learned_potential": {"cubic_cell_side_angstrom": 11.519, "positions_angstrom": {"La": [[1.373, 5.568, 8.864], [4.905, 10.566, 0.843], [9.834, 3.617, 0.072], [0.987, 6.554, 4.912], [6.748, 7.58, 2.671], [4.419, 8.555, 8.63], [6.682, 5.505, 9.672], [9.85, 11.221, 11.494], [6.543, 1.546, 9.449], [3.108, 3.284, 4.593], [2.715, 11.5, 7.652], [8.497, 7.899, 6.074], [9.86, 11.442, 7.48], [10.281, 2.3, 3.676], [6.87, 3.742, 4.23], [1.501, 9.627, 11.039], [10.144, 7.1, 11.135], [1.45, 4.83, 1.401], [1.474, 10.556, 4.404]], "Nb": [[1.701, 1.341, 1.693], [0.766, 2.741, 7.011], [7.503, 9.616, 9.43], [9.608, 5.637, 3.147], [1.128, 1.671, 10.048], [10.202, 8.8, 2.693], [5.117, 6.324, 5.966], [4.616, 9.627, 4.755], [7.254, 1.723, 1.445], [0.384, 8.861, 7.982], [9.084, 4.306, 7.411], [5.795, 0.644, 6.272], [8.099, 11.101, 3.73], [4.395, 3.081, 0.524], [3.864, 6.898, 0.08]], "O": [[2.152, 1.756, 6.123], [10.167, 7.256, 4.243], [6.51, 10.879, 4.801], [5.354, 2.139, 5.242], [2.158, 7.129, 0.778], [5.914, 3.158, 1.927], [5.629, 7.029, 0.714], [3.735, 11.258, 4.649], [0.661, 0.401, 0.303], [1.553, 4.353, 6.326], [7.732, 1.59, 3.474], [3.085, 8.622, 4.808], [9.345, 0.037, 4.961], [8.774, 3.985, 2.566], [4.877, 10.207, 6.722], [5.176, 9.338, 2.921], [3.823, 8.828, 11.06], [2.504, 2.459, 11.459], [8.99, 7.441, 1.914], [10.727, 5.691, 1.605], [10.318, 9.051, 6.926], [6.35, 5.593, 7.058], [4.826, 1.133, 7.81], [7.381, 0.98, 7.069], [0.56, 1.084, 8.204], [5.168, 3.532, 10.437], [7.149, 11.3, 1.722], [0.78, 7.158, 7.156], [0.255, 2.806, 1.639], [2.353, 0.205, 9.931], [0.975, 10.282, 6.602], [8.518, 5.493, 10.852], [10.891, 2.019, 6.023], [9.219, 1.558, 1.404], [2.763, 11.222, 1.624], [0.927, 1.064, 3.397], [7.971, 9.692, 7.619], [9.757, 10.653, 2.515], [10.859, 4.017, 7.928], [0.172, 5.049, 10.731], [4.819, 5.039, 4.655], [8.297, 9.122, 3.825], [10.789, 1.861, 10.325], [5.866, 10.474, 9.892], [8.66, 3.703, 5.722], [0.414, 7.726, 9.672], [2.271, 9.313, 8.651], [8.617, 9.1, 10.83], [7.769, 6.0, 4.01], [8.948, 6.126, 7.598], [1.724, 3.132, 8.909], [3.849, 6.376, 9.818], [7.875, 3.581, 8.637], [5.92, 7.914, 5.245], [3.137, 2.557, 2.295], [0.409, 8.782, 3.443], [3.711, 6.754, 7.021], [5.388, 1.272, 0.339], [6.609, 7.876, 9.179], [2.116, 5.138, 3.604], [10.968, 9.008, 0.906], [8.409, 11.486, 9.567], [3.828, 4.92, 0.773], [7.653, 2.499, 11.296], [11.15, 10.194, 9.297], [10.845, 4.703, 4.171]]}}, "structure_relaxed_by_dft": {"cubic_cell_side_angstrom": 11.446, "positions_angstrom": {"La": [[1.408, 5.546, 8.784], [4.849, 10.493, 0.863], [9.768, 3.584, 0.058], [1.051, 6.545, 4.873], [6.709, 7.52, 2.675], [4.395, 8.498, 8.571], [6.628, 5.456, 9.578], [9.778, 11.138, 11.429], [6.483, 1.537, 9.373], [3.068, 3.228, 4.531], [2.714, 11.417, 7.587], [8.44, 7.845, 6.044], [9.77, 11.418, 7.412], [10.201, 2.298, 3.697], [6.8, 3.749, 4.214], [1.484, 9.514, 10.972], [10.084, 7.043, 11.058], [1.449, 4.8, 1.358], [1.497, 10.527, 4.317]], "Nb": [[1.676, 1.347, 1.68], [0.786, 2.727, 6.991], [7.448, 9.575, 9.36], [9.557, 5.596, 3.144], [1.125, 1.633, 9.983], [10.154, 8.74, 2.697], [5.033, 6.266, 5.937], [4.611, 9.543, 4.758], [7.201, 1.722, 1.437], [0.364, 8.818, 7.913], [9.037, 4.246, 7.353], [5.745, 0.654, 6.212], [8.058, 11.044, 3.69], [4.381, 3.072, 0.521], [3.857, 6.867, 0.077]], "O": [[2.113, 1.712, 6.058], [10.132, 7.208, 4.244], [6.489, 10.8, 4.782], [5.292, 2.151, 5.188], [2.146, 7.109, 0.765], [5.873, 3.182, 1.904], [5.618, 7.041, 0.71], [3.747, 11.201, 4.708], [0.654, 0.372, 0.3], [1.587, 4.323, 6.28], [7.642, 1.586, 3.456], [3.082, 8.529, 4.756], [9.29, 0.075, 4.933], [8.68, 3.976, 2.538], [4.862, 10.123, 6.73], [5.161, 9.299, 2.915], [3.809, 8.791, 10.978], [2.475, 2.453, 11.378], [8.931, 7.386, 1.917], [10.674, 5.652, 1.596], [10.234, 9.055, 6.856], [6.235, 5.462, 7.02], [4.776, 1.163, 7.748], [7.335, 1.013, 7.006], [0.576, 1.045, 8.155], [5.123, 3.494, 10.334], [7.138, 11.206, 1.688], [0.666, 7.084, 7.103], [0.235, 2.77, 1.601], [2.37, 0.189, 9.885], [1.007, 10.17, 6.511], [8.453, 5.463, 10.775], [10.782, 2.027, 6.053], [9.154, 1.538, 1.413], [2.699, 11.118, 1.727], [0.96, 1.155, 3.427], [7.894, 9.659, 7.545], [9.761, 10.615, 2.537], [10.816, 4.019, 7.889], [0.187, 4.996, 10.647], [4.746, 5.04, 4.569], [8.276, 9.066, 3.799], [10.706, 1.819, 10.243], [5.809, 10.414, 9.84], [8.607, 3.642, 5.659], [0.431, 7.675, 9.614], [2.247, 9.231, 8.578], [8.57, 9.025, 10.742], [7.738, 5.984, 4.051], [8.836, 6.06, 7.56], [1.741, 3.098, 8.831], [3.864, 6.321, 9.746], [7.853, 3.508, 8.593], [5.876, 7.872, 5.272], [3.139, 2.543, 2.252], [0.444, 8.716, 3.42], [3.605, 6.686, 6.981], [5.353, 1.263, 0.361], [6.579, 7.817, 9.07], [2.085, 5.084, 3.545], [10.902, 8.947, 0.909], [8.34, 11.431, 9.514], [3.834, 4.913, 0.766], [7.586, 2.516, 11.231], [11.068, 10.118, 9.234], [10.776, 4.648, 4.167]]}}, "run_times": ["melt and quench on the learned potential PET-MAD-S 1.6 (with VASP's single points, to correct its pressure), 6 runs (100 atoms): 8,015 to 11,050 s each on 4 vCPUs (AMD EPYC, Intel Xeon).", "r²SCAN+rVV10 relaxation in VASP, 6 runs (100 atoms): 587 to 2,331 s each on 16 vCPUs (AMD EPYC, Intel Xeon).", "r²SCAN response to a field in VASP, 4 runs (100 atoms): 2,118 to 5,561 s each on 16 vCPUs (AMD EPYC, Intel Xeon).", "r²SCAN+rVV10 force constants in VASP, 4 runs (100 atoms): 965 to 1,272 s each on 16 vCPUs (AMD EPYC, Intel Xeon).", "r²SCAN+rVV10 elastic constants in VASP, 5 runs (100 atoms): 1,329 to 2,719 s each on 16 vCPUs (AMD EPYC, Intel Xeon).", "HSE06 levels in VASP, 4 runs (100 atoms): 413 to 543 s each on 16 vCPUs (AMD EPYC, Intel Xeon).", "r²SCAN optical spectrum in VASP, 4 runs (100 atoms): 1,124 to 1,812 s each on 16 vCPUs (AMD EPYC, Intel Xeon).", "r²SCAN response to a field in VASP (again, by damped steps, as the Born charges had missed their sum rule), 2 runs (100 atoms): 4,326 to 6,353 s each on 16 vCPUs (AMD EPYC, Intel Xeon).", "r²SCAN+rVV10 elastic constants in VASP, with no result: 1,533 s on 16 vCPUs (Intel Xeon)."]}